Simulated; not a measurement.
{"formula": "C16H14Cl2N2", "space_group": "P-1", "property": "Bader charges", "method": {"name": "r²SCAN+rVV10, with Bader's analysis of the density", "program": "our DFT code", "known_error": "In our tests on over 100 crystals, our DFT code's and VASP's mean charges of an element differed by 0.01 e in the median, and by about 0.3 e at most, in perchlorates, where our DFT code's match a calculation with all the electrons."}, "notes": ["Sites are numbered by element in the order of the structure's list, and are given only where an element's atoms differ by 0.05 e or more.", "A Bader charge is not an oxidation state: in a salt it's usually smaller, and in an alloy it also counts how the atoms share the space.", "Our own script averages the atoms' charges, and gives any maximum of the density on a bond between two like atoms of a non-metal or metalloid to those atoms.", "The remaining notes are on the crystal's structure and ground state.", "In a crystal of molecules, the gap in r²SCAN+rVV10 was typically 35 to 45% narrower than by G₀W₀ in our tests."], "values": {"mean_charges_e": {"C": 0.13, "H": 0.05, "N": -1.15, "Cl": -0.27}, "charges_of_unlike_sites_e": {"C1": 0.37, "C2": 0.36, "C3": 0.35, "C4": -0.03, "C5": 0.01, "C6": 0.38, "C7": -0.02, "C8": 0.38, "C9": 0.03, "C10": -0.01, "C11": 0.01, "C12": 0.0, "C13": -0.03, "C14": -0.04, "C15": 0.01, "C16": 0.38, "H1": 0.04, "H2": 0.02, "H3": 0.06, "H4": 0.03, "H5": 0.03, "H6": 0.02, "H7": 0.03, "H8": 0.08, "H9": 0.08, "H10": 0.02, "H11": 0.05, "H12": 0.09, "H13": 0.07, "H14": 0.09}, "mean_basin_volumes_Å3": {"C": 9.6, "H": 6.4, "N": 10.7, "Cl": 30.7}}, "structure": {"cell": {"a": 6.846, "b": 9.954, "c": 10.116, "alpha": 86.89, "beta": 85.58, "gamma": 75.7}, "sites": [["C", "2i", 0.0215, 0.3005, 0.2922], ["C", "2i", 0.0258, 0.5304, 0.1932], ["C", "2i", 0.1041, 0.566, 0.3206], ["C", "2i", 0.1719, 0.2685, 0.3991], ["C", "2i", 0.1742, 0.1514, 0.4818], ["C", "2i", 0.2644, 0.322, 0.1109], ["C", "2i", 0.2718, 0.2182, 0.0222], ["C", "2i", 0.3048, 0.3515, 0.4195], ["C", "2i", 0.3074, 0.1165, 0.5815], ["C", "2i", 0.378, 0.7013, 0.9388], ["C", "2i", 0.3771, 0.8021, 0.0286], ["C", "2i", 0.4492, 0.1559, 0.9515], ["C", "2i", 0.4423, 0.3619, 0.1323], ["C", "2i", 0.4426, 0.3114, 0.5177], ["C", "2i", 0.4459, 0.1942, 0.599], ["C", "2i", 0.45, 0.4677, 0.2332], ["H", "2i", -0.001, 0.7983, 0.7395], ["H", "2i", 0.0009, 0.5534, 0.4053], ["H", "2i", 0.0709, 0.0874, 0.4668], ["H", "2i", 0.0918, 0.5767, 0.106], ["H", "2i", 0.1261, 0.6433, 0.6645], ["H", "2i", 0.1381, 0.427, 0.8066], ["H", "2i", 0.1108, 0.6749, 0.3164], ["H", "2i", 0.1339, 0.1879, 0.0071], ["H", "2i", 0.2389, 0.6725, 0.9218], ["H", "2i", 0.3981, 0.5586, 0.7308], ["H", "2i", 0.4299, 0.5713, 0.1855], ["H", "2i", 0.4522, 0.0761, 0.8825], ["H", "2i", 0.4466, 0.8358, 0.3252], ["H", "2i", 0.4549, 0.6238, 0.467], ["N", "2i", 0.0727, 0.3811, 0.1759], ["N", "2i", 0.3028, 0.4781, 0.3463], ["Cl", "2i", 0.1546, 0.8798, 0.1198], ["Cl", "2i", 0.302, 0.9721, 0.686]], "relaxed_in": "r²SCAN+rVV10", "starting_structure": "a measured one from the Crystallography Open Database"}, "ground_state": {"method": "r²SCAN+rVV10", "program": "our DFT code", "energy_above_hull_meV_per_atom": 283, "magnetic_order": "none"}, "run_times": {"this_property": ["Our DFT code, r²SCAN+rVV10 single point with Bader charges (68 atoms, 72 k-points): 33 s on 16 vCPUs (AMD EPYC)."]}}